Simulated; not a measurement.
{"formula": "Ti3VIr6", "space_group": "P2_1/m", "property": "orbital make-up of the electronic states", "method": {"name": "r²SCAN, with Löwdin's projections of the states", "program": "our DFT code", "known_error": "In our tests on 61 crystals, our DFT code and VASP agreed within 0.05 eV on a centre and 1 point on a share nine times in ten, but another choice of orbitals often changes a share by 10 to 60% of itself, and typically moves a centre by 0.1 eV, or by 0.3 for an early metal's d and 0.7 for a metal's p."}, "notes": ["Our DFT code projects the states on free atoms' orbitals, made orthogonal by Löwdin's method, and our own script averages over energy, so counts and shares are approximate.", "A shell's centre is the mean energy of the middle 80% of its filled states, over all its element's atoms, and its marks are the means around their 10% and 90% points. Its count includes its share of the bonds, so a formally empty shell has one too.", "Energies are from the Fermi level, and states are counted down to −12 eV, or −17 for Ti 3d and V 3d. A shell may have gaps between its marks, so its centre is a mean and needn't be a level. Weight in a distant band can pull a mark far out, and the centre too.", "Densities of states are of both spins, and are converged to about 5%, except beside narrow peaks and in dips. Those at the Fermi level are averaged over about 0.1 eV, so beside a steep edge they take in its tail.", "The rest of the states lies in shells that aren't named, such as most elements' outer s, or in no orbital, as between the atoms. Most metals' empty p shells aren't projected on, so their neighbours' counts and shares take in part of that weight.", "These states are calculated without spin–orbit coupling, which would split Ir 5d.", "The remaining notes are on the crystal's structure and ground state.", "r²SCAN can give a metal moments that are too large, or that the real one lacks, and can choose the wrong order."], "caution": "The crystal's structure or ground state is in some doubt; see the notes after the results.", "structure": {"cell": {"a": 7.438, "b": 4.397, "c": 9.56, "beta": 111.62}, "sites": [["Ti", "2e", 0.0722, 0.25, 0.2125], ["Ti", "2e", 0.3055, 0.25, 0.025], ["Ti", "2e", 0.6554, 0.25, 0.6327], ["V", "2e", 0.8876, 0.25, 0.433], ["Ir", "2e", 0.0799, 0.25, 0.716], ["Ir", "2e", 0.2716, 0.25, 0.5057], ["Ir", "2e", 0.4844, 0.25, 0.8276], ["Ir", "2e", 0.5165, 0.25, 0.3344], ["Ir", "2e", 0.7044, 0.25, 0.1349], ["Ir", "2e", 0.8808, 0.25, 0.9195]], "relaxed_in": "r²SCAN", "starting_structure": "a calculated one from the Alexandria database"}, "values": {"filled_shells": {"Ti 3d": {"electrons_per_atom": 2.8, "centre_eV": -2.67, "lower_mark_eV": -5.5, "upper_mark_eV": -0.5}, "V 3d": {"electrons_per_atom": 3.8, "centre_eV": -2.41, "lower_mark_eV": -5.3, "upper_mark_eV": -0.4}, "Ir 5d": {"electrons_per_atom": 7.9, "centre_eV": -3.5, "lower_mark_eV": -5.7, "upper_mark_eV": -1.2}}, "states_at_the_fermi_level_per_eV_per_atom": 0.57, "mean_states_per_eV_per_atom_in_ranges_from_the_fermi_level": {"−1.5 to 0 eV": 0.79, "−0.3 to 0 eV": 0.57, "0 to 0.3 eV": 0.66, "0 to 1.5 eV": 0.87}, "shares_at_the_fermi_level_percent": {"Ir 5d": 36, "Ti 3d": 29, "V 3d": 21, "the rest": 15}, "states_at_the_fermi_level_per_eV_per_atom_of_its_element": {"Ti 3d": 0.55, "V 3d": 1.2, "Ir 5d": 0.34}}, "ground_state": {"method": "r²SCAN", "program": "our DFT code", "energy_above_hull_meV_per_atom": 78, "magnetic_order": "antiferromagnetic", "kind_of_order_is_decided_in_this_method": false}, "notes_on_the_results": {"notes": ["Within 1.5 eV of the Fermi level the density of states, per eV and atom and averaged over about 0.1 eV, is highest (1.20) at +1.40 eV. Within 1.5 eV of the Fermi level it is lowest (0.53) at −0.10 eV.", "The remaining notes are on the crystal's structure and ground state.", "The magnetic order is undecided, since the lowest states are too close to rank with confidence."]}, "run_times": {"this_property": ["Our DFT code, r²SCAN single point with density of states (40 atoms, 96 k-points, 525-point k-mesh for the density of states, spin-polarised): 32 min on 16 vCPUs (Intel Xeon)."]}}